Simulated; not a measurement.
{"formula": "YPt2CuSi2", "space_group": "P-3m1", "property": "optical response and colour of a metal", "method": {"name": "r²SCAN", "program": "dft", "known_error": "In our tests on 21 metals, its reflectance near 633 nm missed the measured one by 4 percentage points in the median, but by 19 to 28 in copper, TiN and AuAl₂, and in an earlier test by 38 in VN."}, "notes": ["The spectrum is that of independent particles, without local fields or spin–orbit coupling. The free electrons' damping isn't calculated, but taken as 0.1 eV. The transitions between bands are smeared by 0.1 eV, and their lifetimes, which would smooth peaks and dips, are left out.", "A reflectance is a flat surface's at normal incidence, and the colour is that of its mirror reflection in daylight. They and ε are means over polarisations. The film is free-standing and has that mean ε, and the sunlight is AM1.5G. The sphere is far smaller than the wavelength, and a value for a range is a mean over photon energy. The dip is the lowest clear local minimum from 390 to 750 nm, and its place is only rough.", "The lowest plasmon is taken as the first energy at which ε₁ rises through zero with an ε₂ under 2, or under 5 if that zero is sharp. The strongest peak of energy loss can lie far higher. Over 8 eV ε₁ often grazes zero, so the plasmon can be many eV wide, and another zero could have counted. Its energy hasn't been tested against measurement."], "structure": {"cell": {"a": 4.152, "c": 6.656}, "sites": [["Y", "1a", 0, 0, 0], ["Pt", "2d", "1/3", "2/3", 0.3041], ["Cu", "1b", 0, 0, 0.5], ["Si", "2d", "1/3", "2/3", 0.6931]], "relaxed_in": "r²SCAN", "starting_structure": "a calculated one from the Alexandria database"}, "values": {"unscreened_plasma_energy_of_free_electrons_eV": 6.06, "least_unscreened_plasma_energy_over_polarisations_eV": 3.2, "polarisation_of_plasmon_and_onset": "across c", "lowest_plasmon_eV": 18.01, "interband_onset_eV": null, "reflectance_percent": {"450 nm": 32, "550 nm": 54, "633 nm": 67, "650 nm": 68}, "permittivity_at_633_nm": {"ε1": -3.9, "ε2": 11}, "dip_in_reflectance": {"wavelength_nm": 430, "reflectance_percent": 32}, "interband_ε2": {"0.5 eV": 40, "0.75 eV": 19, "1 eV": 15, "1.25 eV": 16, "1.5 eV": 12, "2 eV": 10, "3 eV": 7.7, "5 eV": 8.9}, "plasmonic_quality_−ε1/ε2_at_633_nm": 0.35, "colour_CIELAB": {"L*": 79, "a*": 4, "b*": 24, "C*": 24}, "sunlight_absorbed_by_an_opaque_piece_percent": 38, "daylight_through_a_10_nm_film_percent": 41, "width_of_hyperbolic_range_eV": 0.12, "absorption_of_a_small_sphere_in_water_um2_per_um3": {"400 to 700 nm": 26, "700 to 1350 nm": 3.9}, "mean_interband_ε2_from_800_to_2500_nm": 18}, "ground_state": {"method": "r²SCAN", "program": "dft", "energy_above_hull_meV_per_atom": 81, "magnetic_order": "none"}, "notes_on_the_results": {"notes": ["The free electrons' plasma energy is 6.06 eV (7.1 across c and 3.2 along c). The plasmon is given for light polarised across c, where the crystal conducts best. That polarisation's ε₁ first rises through zero at 2.60 eV, but with an ε₂ of 5.0 that is too damped to count as a plasmon. With such a loss a zero counts only if its width is under a fifth of its energy, and this one's width is 0.99 eV. The lowest zero that is sharp, or has little loss, is the plasmon at 18.01 eV.", "Up to 8 eV, the mean ε₂ of the transitions between bands has a local peak of 11 at 4.4 eV. For light polarised across c, the ε₂ of the transitions between bands is already over 1 at 0.3 eV, the lowest energy that is looked at, so no onset is given. A clear window, in which it stays under 1 just above the plasmon, is looked for only where the plasmon lies under 5 eV.", "At 633 nm, by axis, ε is −10 + 5.8i across c and 8.7 + 22i along c. Depending on the polarisation, it reflects 76% across c and 50% along c, a contrast of 25 points by the unrounded values.", "Between 0.5 and 5 eV, a small sphere of it in water absorbs with its most prominent peak at 2.33 eV, where its cross-section for each volume is 39 μm² per μm³ and ε is −3.1 + 4.7i for the polarisation that absorbs most. By 5 eV that cross-section has risen further, to 54. The sphere's plasmon needs ε₁ near −3.5 and a small ε₂.", "From 1.54 eV to 1.66 eV the crystal is hyperbolic: ε₁ is negative for one polarisation and positive for another, and in both larger in size than ε₂. The loss matters least at 1.60 eV, where ε is −18 + 11i across c and 15 + 14i along c. Its lower end is set by the positive ε₁, and just beyond it ε is 13 + 13i along c. Its upper end is set by the positive ε₁, and just beyond it ε is 16 + 17i along c."]}, "run_times": {"this_property": ["r²SCAN single point with independent-particle optics (6 atoms, 756 k-points, 85 bands, k·p interpolation between the k-points): 76 s on 4 vCPUs (Intel Xeon)."]}}